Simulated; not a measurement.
{"formula": "TaB2", "space_group": "P6/mmm", "property": "relaxed structure and ground state", "method": {"name": "r²SCAN+D3", "program": "dft", "in_general": "The crystal is relaxed with density functional theory in a plane-wave PAW code, using r²SCAN+D3, with spin. That is r²SCAN, a meta-GGA functional, with the D3(BJ) correction for dispersion forces. DFT starts from a learned potential's guess (PET-MAD or PET-OMat) where that lies near the starting structure, and from the starting structure too where the guess goes far. A few collinear magnetic orders are tried wherever a moment survives, and the relaxation keeps the starting symmetry unless such an order lowers it. All this is at 0 K, for perfectly ordered crystals, without zero-point energy, spin–orbit coupling or a Hubbard U. D3 adds an attraction between pairs of atoms, whose strength goes by their elements and their numbers of neighbours. It is used with Becke–Johnson damping and without its three-body term. D4 has one, but its pair terms differ too, since they depend on charges and have other fitted numbers. In the binding between layers, chains or molecules, that difference outweighed the triples in about half of 38 crystals that we compared. For some elements the pairs' strength can change abruptly with the number of neighbours, which put steps of up to 75 meV per atom in the energies of their measured crystals as we scaled the cells. Such steps turned up with Cr, Mn, Fe, Co, Ni, Ge, Mo, Tc, Ru, Pd, In, Sn, W, Re, Tl and Pb, though seldom with some of them."}, "structure": {"cell": {"a": 3.08, "c": 3.289}, "sites": [["Ta", "1a", 0, 0, 0], ["B", "2d", "1/3", "2/3", 0.5]], "relaxed_in": "r²SCAN+D3", "starting_structure": "a measured one from the Crystallography Open Database", "before_relaxation": {"space_group": "P6/mmm", "cell": {"a": 3.098, "c": 3.24}, "sites": [["Ta", "1a", 0, 0, 0], ["B", "2d", "1/3", "2/3", 0.5]]}}, "values": {"volume_Å3_per_atom": 9.01, "density_g_per_cm3": 12.45, "formation_energy_eV_per_atom": -0.715, "band_gap_eV": 0.0, "magnetic_order": "none"}, "measured": ["Measured at an unlisted temperature: a = 3.098 Å and c = 3.240 Å (Rieger et al., Monatshefte für Chemie - Chemical Monthly, 1965; COD 1510838). The relaxed volume is 0.3% larger."], "notes_on_the_results": {"notes": ["Relaxed TaB₂: space group P6/mmm, 3 atoms in the primitive cell, 9.01 Å³ per atom, 12.45 g/cm³", "Neighbours: Ta has 12 B at 2.42 Å and 8 Ta (6 at 3.08 and 2 at 3.29 Å). B has 3 B at 1.78 Å and 6 Ta at 2.42 Å.", "Formation energy: −0.715 eV per atom, from bcc Ta (space group Im-3m) and α-rhombohedral B (space group R-3m).", "Magnetism: no moments. No lower state came from starting with parallel spins.", "Band gap (r²SCAN+D3): none, so it is a metal. The density of states at the Fermi level, averaged over about 0.1 eV, is 0.31 per eV per atom."]}, "run_times": {"this_calculation": ["r²SCAN+D3 single point, 4 runs (3 atoms): from 1 s (1,584 k-points, light settings) to 7 s (448 k-points, spin-polarised) on 4 vCPUs (Intel Xeon), summing to 14 s.", "r²SCAN+D3 relaxation, 2 runs (3 atoms, 5 steps): 7 s (1,584 k-points) and 16 s (9,680 k-points) on 4 vCPUs (Intel Xeon).", "r²SCAN+D3 single point with band energies (3 atoms, 2,028 k-points, bands at 540 k-points): 3 s on 4 vCPUs (Intel Xeon).", "s-dftd3, D3 dispersion energies at several volumes (3 atoms): 1 s on 4 vCPUs (AMD EPYC).", "Together these used 2.7 vCPU-minutes."]}}